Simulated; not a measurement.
{"formula": "Hf2ON2", "space_group": "P1", "property": "orbital make-up of the electronic states", "method": {"name": "r²SCAN, with Löwdin's projections of the states", "program": "our DFT code", "known_error": "In our tests on 61 crystals, our DFT code and VASP agreed within 0.05 eV on a centre and 1 point on a share nine times in ten, but another choice of orbitals often changes a share by 10 to 60% of itself, and typically moves a centre by 0.1 eV, or by 0.3 for an early metal's d and 0.7 for a metal's p."}, "notes": ["Our DFT code projects the states on free atoms' orbitals, made orthogonal by Löwdin's method, and our own script averages over energy, so counts and shares are approximate.", "A shell's centre is the mean energy of the middle 80% of its filled states, over all its element's atoms, and its marks are the means around their 10% and 90% points. Its count includes its share of the bonds, so a formally empty shell has one too.", "What a shell has below the lowest energy that is counted, as in the 2s bands of N, O and F, is left out, so its count can be short.", "Energies are from the valence-band top, and states are counted down to −12 eV. A shell may have gaps between its marks, so its centre is a mean and needn't be a level. Weight in a distant band can pull a mark far out, and the centre too.", "The shares of the highest filled and the lowest empty state are means over any states that are degenerate with them. Those within 0.3 eV can differ, since a flatter band nearby can outweigh that state.", "The rest of the states lies in shells that aren't named, such as most elements' outer s, or in no orbital, as between the atoms. Most metals' empty p shells aren't projected on, so their neighbours' counts and shares take in part of that weight.", "These states are calculated without spin–orbit coupling, which would split Hf 5d.", "The remaining notes are on the crystal's structure and ground state.", "The gap in r²SCAN is typically 20 to 30% too narrow, by our tests."], "values": {"filled_shells": {"Hf 5d": {"electrons_per_atom": 1.9, "centre_eV": -3.43, "lower_mark_eV": -5.3, "upper_mark_eV": -1.3}, "O 2p": {"electrons_per_atom": 5.0, "centre_eV": -4.2, "lower_mark_eV": -5.5, "upper_mark_eV": -1.7}, "N 2p": {"electrons_per_atom": 4.2, "centre_eV": -2.27, "lower_mark_eV": -4.4, "upper_mark_eV": -0.7}}, "shares_within_0.3_eV_of_the_valence_band_top_percent": {"N 2p": 81, "Hf 5d": 10, "O 2p": 5, "the rest": 5}, "shares_within_0.3_eV_of_the_conduction_band_bottom_percent": {"Hf 5d": 89, "N 2p": 7, "O 2p": 2, "the rest": 3}, "shares_of_the_highest_filled_state_percent": {"N 2p": 84, "Hf 5d": 8, "O 2p": 3, "the rest": 5}, "shares_of_the_lowest_empty_state_percent": {"Hf 5d": 91, "N 2p": 6, "O 2p": 2, "the rest": 2}}, "structure": {"cell": {"a": 8.697, "b": 8.698, "c": 8.706, "alpha": 109.46, "beta": 109.44, "gamma": 109.44}, "sites": [["Hf", "1a", 0, 0, 0], ["Hf", "1a", 0.0024, 0.499, 0.4997], ["Hf", "1a", 0.046, 0.751, 0.2191], ["Hf", "1a", 0.2244, 0.9703, 0.6752], ["Hf", "1a", 0.2481, 0.7062, 0.9663], ["Hf", "1a", 0.2677, 0.233, 0.4878], ["Hf", "1a", 0.2856, 0.4671, 0.2504], ["Hf", "1a", 0.4765, 0.6824, 0.7277], ["Hf", "1a", 0.5059, 0.9309, 0.4324], ["Hf", "1a", 0.5115, 0.4409, 0.9394], ["Hf", "1a", 0.55, 0.2652, 0.2307], ["Hf", "1a", 0.7222, 0.9687, 0.1861], ["Hf", "1a", 0.758, 0.7123, 0.4596], ["Hf", "1a", 0.7695, 0.224, 0.9807], ["Hf", "1a", 0.7974, 0.478, 0.7624], ["Hf", "1a", 0.977, 0.1885, 0.7184], ["O", "1a", 0.2726, 0.7725, 0.7501], ["O", "1a", 0.2906, 0.1996, 0.2319], ["O", "1a", 0.4834, 0.1662, 0.934], ["O", "1a", 0.4826, 0.9946, 0.2104], ["O", "1a", 0.5342, 0.7387, 0.5207], ["O", "1a", 0.7101, 0.1833, 0.6989], ["O", "1a", 0.9864, 0.9847, 0.2427], ["O", "1a", 0.9951, 0.9436, 0.7436], ["N", "1a", 0.0218, 0.7576, 0.9603], ["N", "1a", 0.0308, 0.4467, 0.7323], ["N", "1a", 0.0325, 0.263, 0.0029], ["N", "1a", 0.2148, 0.4504, 0.4589], ["N", "1a", 0.2243, 0.2264, 0.7104], ["N", "1a", 0.2522, 0.677, 0.2006], ["N", "1a", 0.3097, 0.9976, 0.4844], ["N", "1a", 0.4955, 0.6884, 0.9836], ["N", "1a", 0.5168, 0.488, 0.1991], ["N", "1a", 0.5309, 0.4601, 0.698], ["N", "1a", 0.7259, 0.9446, 0.9208], ["N", "1a", 0.7415, 0.4806, 0.5045], ["N", "1a", 0.7696, 0.9604, 0.4373], ["N", "1a", 0.7922, 0.4895, 0.0181], ["N", "1a", 0.7971, 0.2505, 0.2408], ["N", "1a", 0.988, 0.7128, 0.4304]], "relaxed_in": "r²SCAN", "starting_structure": "a calculated one from the Materials Project"}, "ground_state": {"method": "r²SCAN", "program": "our DFT code", "energy_above_hull_meV_per_atom": 1, "magnetic_order": "none"}, "run_times": {"this_property": ["Our DFT code, r²SCAN single point with density of states (40 atoms, 4×4×4 k-mesh, 8×8×8 k-mesh for the density of states): 19 min on 16 vCPUs (AMD EPYC)."]}}